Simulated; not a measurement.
{"formula": "HfS2", "space_group": "P-3m1", "property": "vacancy", "of": {"defect": "Hf vacancy", "charge": 0}, "method": {"name": "r²SCAN+rVV10 supercell, relaxed in a fixed cell", "program": "dft", "known_error": "In 25 pure metals the vacancy's energy was 0.3 eV from the measured one on average and up to 1.1 eV off, and five vacancies other than O's in compounds with a gap were 0.2 to 1.1 eV too low; no alloy or metallic compound was checked, and of magnetic compounds only two oxides, whose O vacancies were 0.3 and 0.9 eV too high."}, "notes": ["Those differ slightly, which adds to the error of any difference between the runs, and can by itself fail a check.", "It is in a supercell of 72 atoms that repeats every 11.8 Å.", "In the compound the chemical potential of Hf is at most its element's, and wherever it is lower, the vacancy costs less by as much.", "Only the neutral defect was calculated, though in a crystal with a gap a charged one may cost less.", "The values leave out spin–orbit coupling.", "The remaining notes are on the crystal's structure and ground state.", "The gap in r²SCAN+rVV10 is typically 20 to 30% too narrow, by our tests."], "caution": "Some of these results are doubtful; see the notes after them.", "structure": {"cell": {"a": 3.63, "c": 5.88}, "sites": [["Hf", "1a", 0, 0, 0], ["S", "2d", "1/3", "2/3", 0.2445]], "relaxed_in": "r²SCAN+rVV10", "starting_structure": "a calculated one from the Materials Project"}, "values": {"formation_energy_with_its_atom_put_in_its_element_eV": 8.34, "element_as": "hcp Hf (space group P6_3/mmc)", "change_of_net_moment_muB": 0.0}, "ground_state": {"method": "r²SCAN+rVV10", "program": "dft", "energy_above_hull_meV_per_atom": 0, "magnetic_order": "none"}, "notes_on_the_results": {"notes": ["With no atom moved, it would take 10.66 eV in a run without spin, and perhaps far less with spin.", "Relaxing moves the nearest atoms: 6 S by between 1.63 Å inwards and 0.09 Å outwards. The distances that shorten by 0.4 Å or more, to under 3.6 Å, are 2 S–S from 3.56 to 2.12 Å, 2 S–S from 3.63 to 3.17 Å and 1 S–S from 5.08 to 3.34 Å.", "The crystal's gap in r²SCAN+rVV10 is 1.33 eV, and the vacancy leaves no level deep in it, and no free electrons or holes.", "A learned potential (PET-OMat) gave DFT its first guess. It also pushed the atoms around this vacancy to look for other minima, and the lowest that it reached in that way led DFT to the form that counts. Such a search can miss a still lower one. Four further starting structures for DFT had a new bond or two between the vacancy's anions. Those gave no clearly lower form. Also relaxed: the same site from a starting structure with bonded anions, 0.20 eV higher (its largest move is S's 0.74 Å and its shortest new contact is S–S at 2.13 Å); the same site from a starting structure with bonded anions, 0.68 eV higher (its largest move is S's 0.94 Å and its shortest new contact is S–S at 2.14 Å); the same site from a starting structure with bonded anions, 0.88 eV higher (its largest move is S's 0.79 Å and its shortest new contact is S–S at 2.11 Å); the same site from a starting structure with bonded anions, 1.61 eV higher; the same site from the undistorted crystal, 1.66 eV higher.", "The remaining notes are on the crystal's structure and ground state.", "Only estimates put some other structures of this formula higher, so one may still be lower. They rest on stored DFT results in the DFT code's r²SCAN, shifted by a fit to the scale of the DFT code's r²SCAN+rVV10. Only the shift depends on structures that a learned potential relaxed."]}, "run_times": {"this_property": ["The learned potential PET-OMat, relaxations of a supercell with a vacancy (71 atoms, 1 defect position): 32 s on 16 vCPUs (Intel Xeon).", "r²SCAN+rVV10 relaxation in a fixed cell, 9 runs (2×2×2 k-mesh): from 50 s (71 atoms, 6 steps) to 3.0 min (71 atoms, 11 steps) on 16 vCPUs, summing to 14 min.", "r²SCAN+rVV10 single point, 14 runs (71 atoms): from 27 s (2×2×2 k-mesh) to 1.9 min (2×2×2 k-mesh, spin-polarised) on 16 vCPUs, summing to 16 min.", "r²SCAN+rVV10 single point, 2 runs (3 atoms): 5 s (192 k-points) and 6 s (288 k-points) on 4 vCPUs (AMD EPYC).", "r²SCAN+rVV10 single point, 2 runs (71 atoms, 2×2×2 k-mesh, spin-polarised): 3.7 to 4.3 min each on 16 vCPUs (AMD EPYC).", "Together these used 10 vCPU-hours.", "Its runs, timed or not, include those on the perfect crystal, but not any shared ones behind its element's energy."]}}